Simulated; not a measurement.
{"formula": "MgRuCuGa", "space_group": "Pmmm", "property": "electric field gradients and quadrupole couplings", "method": {"name": "r²SCAN", "program": "dft", "known_error": "In our tests on 74 crystals, 83 quadrupole couplings of various elements lay typically 10% from the measured ones, and within 25% four times in five, though small ones can be far off."}, "notes": ["The gradients are for atoms at rest. Vzz is the tensor's principal value of largest size. A coupling is the size of eQVzz/h, for the isotope's tabulated quadrupole moment Q (Stone, IAEA, INDC(NDS)-0833, 2021)."], "caution": "Some of these results are doubtful; see the notes after them.", "values": {"sites": {"Mg": {"Vzz_1e21_V_per_m2": 1.63, "asymmetry": 0.16, "isotope": "25Mg", "quadrupole_coupling_size_MHz": 7.83, "highest_NQR_line_MHz": 2.34}, "Ru": {"Vzz_1e21_V_per_m2": -1.45, "asymmetry": 0.8, "isotope": "101Ru", "quadrupole_coupling_size_MHz": 16.1, "highest_NQR_line_MHz": 4.4}, "Cu": {"Vzz_1e21_V_per_m2": 5.17, "asymmetry": 0.26, "Vzz_axis": "along a", "isotope": "63Cu", "quadrupole_coupling_size_MHz": 27.5, "highest_NQR_line_MHz": 13.9}, "Ga": {"Vzz_1e21_V_per_m2": -7.59, "asymmetry": 0.52, "isotope": "69Ga", "quadrupole_coupling_size_MHz": 31.4, "highest_NQR_line_MHz": 16.4}}}, "structure": {"cell": {"a": 3.21, "b": 4.085, "c": 4.209}, "sites": [["Mg", "1a", 0, 0, 0], ["Ru", "1d", 0.5, 0, 0.5], ["Cu", "1f", 0.5, 0.5, 0], ["Ga", "1g", 0, 0.5, 0.5]], "relaxed_in": "r²SCAN", "starting_structure": "a calculated one from the Alexandria database"}, "ground_state": {"method": "r²SCAN", "program": "dft", "energy_above_hull_meV_per_atom": 37, "magnetic_order": "none"}, "notes_on_the_results": {"notes": ["By Löwdin's projections, Cu's d orbitals hold 9.76 electrons, and dxy + dx²−y² − (dxz + dyz)/2 − dz² is −0.02, with z along the axis of Vzz. These counts move charge from anions to cations, so they compare only between sites with like neighbours, and to about 0.03 electron. A positive imbalance makes Vzz more positive, but uneven p orbitals, which aren't counted, often outweigh it.", "At Mg, Ru and Ga, a coarser mesh of k-points may change the gradient by up to a quarter, or by 0.04 × 10²¹ V/m² where it is small.", "Where the asymmetry is near 1, Vzz's sign and axis say little."]}, "run_times": {"this_property": ["r²SCAN single point with electric field gradients, 2 runs (4 atoms): 13 s (6,760 k-points) and 26 s (18,000 k-points) on 16 vCPUs (AMD EPYC).", "r²SCAN single point (4 atoms, 3,584 k-points): 46 s on 4 vCPUs (AMD EPYC).", "Together these used 13 vCPU-minutes."]}}